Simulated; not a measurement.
{"formula": "Sr3IrO6", "space_group": "R-3", "property": "barrier to an ion's migration", "of": {"ion": "Sr", "charge": 2, "mechanism": "interstitial", "path": "the easiest"}, "method": {"name": "a search for hops in the learned potential PET-OMat, which gave no path to be calculated in r²SCAN", "program": "UPET 0.3.1 and ASE 3.30", "known_error": "For insulators' own interstitials we have compared only four barriers with measurements, and plain r²SCAN was 0.2 to 0.4 eV too low for F in three fluorites, and 0.06 for Ag in AgBr; none of those tests was on a magnet."}, "notes": ["Within one search, any second potential only recalculates the energies, with no atom moved, and its figures aren't given here.", "The values leave out spin–orbit coupling.", "The remaining notes are on the crystal's structure and ground state.", "With spin–orbit coupling a gap in r²SCAN is usually too narrow, so it needn't be nearer the real one than the gap without.", "The magnetic orders were compared without spin–orbit coupling, which is strong on Ir, and can change which is lowest.", "r²SCAN can choose the wrong magnetic order, or give one to a crystal that really has none."], "caution": "The crystal's structure or ground state is in some doubt; see the notes after the results.", "structure": {"cell": {"a": 9.841, "c": 11.389}, "sites": [["Sr", "18f", 0.0409, 0.27, 0.2039], ["Ir", "3a", 0, 0, 0], ["Ir", "3b", 0, 0, 0.5], ["O", "18f", 0.0261, 0.1724, 0.9014], ["O", "18f", 0.0255, 0.1768, 0.4059]], "relaxed_in": "r²SCAN", "starting_structure": "a calculated one from the Alexandria database"}, "values": {"barrier_eV": null}, "ground_state": {"method": "r²SCAN", "program": "dft", "energy_above_hull_meV_per_atom": 38, "magnetic_order": "ferrimagnetic"}, "notes_on_the_results": {"notes": ["No barrier is given, since in the learned potential PET-OMat the atoms round the interstitial rearrange too far for it to be followed from site to site, which can be a sign that the crystal itself is unstable. That rests on structures that the potential relaxed and DFT didn't.", "The remaining notes are on the crystal's structure and ground state.", "The crystal lies 38 meV per atom above another structure of this formula, one built by analogy with a form of Sr₃WO₆, in space group P1.", "Its opposed Ir moments are equal, as in an antiferromagnet, and it counts as ferrimagnetic only because no symmetry relates their sites.", "Without a U, the gap in r²SCAN of a compound with moments on an open d shell can be several times too narrow."]}, "run_times": {"this_property": ["The learned potential PET-OMat, relaxations and nudged elastic bands for an interstitial's hops, unfinished (61 atoms): 3.6 h on 16 vCPUs (AMD EPYC)."]}}